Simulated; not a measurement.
{"fragment": "SiH4", "formula": "SiH4", "covered_by": "O*, 8 in the cell, or 7.9 a nm²", "face": "Ru(0001)", "about": "Part of a network of reactions for the thermal atomic layer deposition of Ru on itself. The slab was cut from the crystal at rev-vdW-DF2's lattice (a = 2.711, c = 4.276 Å), and is 6.4 Å thick, with its lowest 50% of atoms held. In rev-vdW-DF2's tests of this slab with Cl, CO and an adatom, a finer k-mesh than the energies' moved an energy of adsorption by up to 0.01 eV (0.5%), a wider cell (where the site was the same) by 0.01 eV (0.6%), and more held layers by 0.07 eV (3.3%), where the percentages are of those energies' mean size.", "method": "Plane-wave PAW DFT in our DFT code. rev-vdW-DF2 made the structures and vibrations, from starts that learned potentials proposed, and r²SCAN+rVV10, optB88-vdW and RPBE are single points on those structures. optB88-vdW is close kin to rev-vdW-DF2, so their agreement shows little. RPBE has no dispersion, so it binds large fragments too weakly, to the slab and to each other. A star marks what is adsorbed. Energies are electronic, with no zero-point energy unless they say so. PET-MAD ran with D3 dispersion. The slab is Ru64, with its lowest 32 atoms held, in a cell of 1.02 nm² by 25 Å, with a dipole correction. Its k-mesh is 2×2 shifted for structures and 3×3 shifted for energies, which are extrapolated from a Gaussian smearing of 0.2 eV. Each energy had a search for lower electronic states. rev-vdW-DF2's also tested for a magnet, and the other methods have spin only where it found one. In a bond or a structure the slab's atoms are marked (s) and the layer's (l), and z is from the slab's highest atom under the layer alone. Atoms count as bonded within 1.22 times the sum of their covalent radii plus 0.1 Å, and hollows of different stacking aren't told apart. Wavenumbers are with the slab held still, so by the reduced mass the stretch of a bond to one of its atoms is too low, by up to about half where that atom is much the lighter. The layer is held still too, so the stretch of a heavy atom's bond to one of its light atoms can be several times too low. The layer's copies are spectators, and whatever the equation names is added to them. Every structure has that same count, which stay whole on the slab but are arranged anew, and its energy is taken against the layer alone, as its own search arranged it, which needn't be the lowest way. What is added can squeeze the spectators into the rest of a small cell, which can cost more than on a wide face at this coverage. Only a metal atom that is added, bare or in a complex, may bond to spectators, and not if one of its ligands is their like. Any other bond to one counts as another species, and so as another step. Whether such a layer would form, or last at a process's temperature, isn't tested here.", "the_layer_alone_in_rev-vdW-DF2": {"copies_by_their_bonds": {"O to 3 Ru": 8}}, "known_errors": ["Against 9 binding energies of H, O and small molecules on Ru, Rh and Ir, derived from measurements, the mean absolute error was 0.33 eV (29% of the mean size) in rev-vdW-DF2, 0.49 (43%) in r²SCAN+rVV10, 0.33 (29%) in optB88-vdW and 0.29 (25%) in RPBE. In rev-vdW-DF2, all of them were too strong. RPBE's error is mostly that of NH₃ and two alkanes, which it binds too weakly or not at all. In rev-vdW-DF2, 7 differences between them of over 0.2 eV (0.61 on average) were 25% off, and 100% had the right sign. So rev-vdW-DF2 missed our pass mark (0.2 eV and 25%, with differences under 50% off and 85% right in sign). Trends between faces are barely tested. No measured case had a halogen, a precursor or a large ligand, or was on Mo or a compound.", "That check is of clean faces. Among spectators only two values were checked, water's binding among O on Ru and CO's barrier to burning among O on Rh (with 0.44 of a layer, against the measured 0.5), and the mean absolute error was 0.18 eV (20% of the mean size) in rev-vdW-DF2, 0.33 (37%) in r²SCAN+rVV10, 0.18 (21%) in optB88-vdW and 0.27 (30%) in RPBE. These are too few for a pass.", "A lower arrangement may exist. A fragment that is no step's reactant has seldom had such a start.", "Of 161 random states and tops on covered faces, a search twice as long from another seed found one lower by over 0.1 eV for 29 (18%), by 1.12 eV at most, and only a higher one for 25. It found one for 1 of the 2 that had none.", "In 14 random cases with no spin in the narrower cells, VASP's r²SCAN+rVV10 gave the saddles' heights over their two ends within 0.008 eV of this program's on average (1.0% of their mean size), and 0.04 eV at worst."], "search": "The learned potential PET-MAD relaxed 56 starts, and then 32 changes to the lowest. The starts brought the free molecule down onto the layer or into a hole in it, so a lower form may lie behind a barrier. Some were set aside, as it broke up (24 starts). Another learned potential relaxed the lowest again. DFT relaxed 6 of the proposed structures.", "reaction": "SiH4(g) → SiH4*", "its_energy_eV": {"covered": {"rev-vdW-DF2": -1.83, "r²SCAN+rVV10": -2.27, "optB88-vdW": -1.54, "RPBE": -0.99, "range": "1.28 eV, 77% of their mean size (0.73 eV without RPBE)", "signs": "agree"}}, "entrance": "PET-MAD pressed the molecule through the layer onto the slab and lifted it off in several ways, and DFT relaxed only the highest point of the lowest one or two, with the height of its centre held and springs that keep its bonds from stretching far, which can raise it. A point whose layer then moved by over 0.8 Å is passed over, so the easiest way in may be lower. It lay 3.1 Å from the slab, and at -0.22 eV against the free molecule in rev-vdW-DF2. So no clear barrier over the gas was seen, but the potential may hide one further in.", "in_rev-vdW-DF2": {"bonded": "Si to 3 Ru; H to 1 Ru (×3)", "bonds_to_the_slab_Å": {"Si1–Ru(s)": [2.38, 2.4, 2.41], "H3–Ru(s)": [1.68], "H4–Ru(s)": [1.71], "H5–Ru(s)": [1.71]}, "own_bonds_Å": {"Si1–H2": 1.49, "Si1–H3": 1.85, "Si1–H4": 1.79, "Si1–H5": 1.77}, "bader_charge_e": 0.2, "bader_charges_e": {"Si1": 1.76, "H2": -0.59, "H3": -0.27, "H4": -0.34, "H5": -0.36}, "work_function_eV": {"the_layer_alone": 6.06, "with_it": 5.63}, "wavenumbers_cm-1": "172 182 344 398 428 476 544 579 709 856 929 1663 1678 1749 2185", "to_the_nearest_spectators_Å": ["H5–O(l) 2.95", "H5–O(l) 3.02", "H3–O(l) 3.02"], "structure_Å": "Si1 0.00 0.00 1.71; H2 -0.02 0.01 3.20; H3 -1.63 0.87 1.62; H4 0.08 -1.78 1.64; H5 1.57 0.81 1.62; Ru(s) -1.40 0.76 -0.05; Ru(s) 0.05 -1.62 -0.06; Ru(s) 1.40 0.78 -0.09; O(l) 3.98 -0.82 1.17; O(l) 1.38 3.80 1.24; O(l) -1.33 3.85 1.23"}, "notes": ["On the clean face it relaxed to SiH2* + 2 H*."], "doubts": ["Some of these results are doubtful; see the notes after them."], "notes_on_the_results": {"doubts": ["On PET-MAD 24 of 56 starts of SiH4* broke up, so it may split where it reaches the slab, as most of those starts put it in a ready hole in the layer. Its state is only the lowest that stayed whole."]}, "run_times": ["a search for a fragment's layers with the learned potential PET-MAD (82 atoms): 707 s on 16 vCPUs (AMD EPYC).", "anneals by molecular dynamics, and relaxations with a learned potential, and not DFT (72 atoms): 100 s on one shared H100.", "relaxations with a learned potential, and not DFT, 2 runs (72 to 77 atoms): 1 to 2 s each on one shared H100.", "rev-vdW-DF2 relaxation of a slab in our DFT code, 10 runs (72 to 77 atoms): 32 to 457 s each on 16 vCPUs (AMD EPYC, Intel Xeon).", "rev-vdW-DF2 single point on a slab in our DFT code, with a search for lower electronic states, 5 runs (72 to 77 atoms): 24 to 672 s each on 16 vCPUs (AMD EPYC, Intel Xeon).", "a search for a fragment's poses with the learned potential PET-MAD (69 atoms): 114 s on 16 vCPUs (AMD EPYC).", "a search for a fragment's poses among spectators with the learned potential PET-MAD, 2 runs (77 atoms): 279 to 643 s each on 16 vCPUs (AMD EPYC, Intel Xeon).", "r²SCAN+rVV10 single point on a slab in our DFT code, with a search for lower electronic states, 3 runs (72 to 77 atoms): 116 to 563 s each on 16 vCPUs (AMD EPYC, Intel Xeon).", "optB88-vdW single point on a slab in our DFT code, with a search for lower electronic states, 3 runs (72 to 77 atoms): 36 to 48 s each on 16 vCPUs (AMD EPYC).", "RPBE single point on a slab in our DFT code, with a search for lower electronic states, 3 runs (72 to 77 atoms): 41 to 48 s each on 16 vCPUs (AMD EPYC).", "rev-vdW-DF2 force constants of an adsorbate by finite differences in our DFT code (77 atoms): 386 s on 16 vCPUs (AMD EPYC).", "rev-vdW-DF2 relaxation with a molecule's height held in our DFT code, with the learned potential PET-MAD choosing the steps, 2 runs (77 atoms): 70 to 73 s each on 16 vCPUs (AMD EPYC)."]}